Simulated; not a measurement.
{"formula": "PuPt", "space_group": "Cmcm", "property": "Bader charges", "method": {"name": "r²SCAN, with Bader's analysis of the density", "program": "our DFT code", "known_error": "In our tests on over 100 crystals, our DFT code's and VASP's mean charges of an element differed by 0.01 e in the median, and by about 0.3 e at most, in perchlorates, where our DFT code's match a calculation with all the electrons."}, "notes": ["A Bader charge is not an oxidation state: in a salt it's usually smaller, and in an alloy it also counts how the atoms share the space.", "Our own script averages the atoms' charges, and gives any maximum of the density on a bond between two like atoms of a non-metal or metalloid to those atoms.", "Electrons between the atoms, as in an electride, count as an atom's unless the density has a maximum there.", "The values leave out spin–orbit coupling.", "The remaining notes are on the crystal's structure and ground state.", "A partly filled 5f shell has several states in r²SCAN, and a calculation can end in one that is up to 0.1 eV per atom above the lowest, with another gap and another ranking of the magnetic orders. In our tests, r²SCAN's volumes for metals with moments on plutonium ran from 6% too small to 10% too large.", "The ground state's moments on plutonium are the spins alone, without the orbital moments that spin–orbit coupling brings. The real moments on plutonium, and their order, may be quite different, and in many such metals they vanish.", "DFT can miss strong correlation in the 5f bands of plutonium, so the real states at the Fermi level may be quite different.", "r²SCAN can give a metal moments that are too large, or that the real one lacks, and can choose the wrong order."], "caution": "The crystal's structure or ground state is in some doubt; see the notes after the results.", "structure": {"cell": {"a": 3.883, "b": 10.869, "c": 4.392}, "sites": [["Pu", "4c", 0, 0.1375, 0.25], ["Pt", "4c", 0, 0.4102, 0.25]], "relaxed_in": "r²SCAN", "starting_structure": "a calculated one from the Materials Project"}, "values": {"mean_charges_e": {"Pu": 1.39, "Pt": -1.39}, "mean_basin_volumes_Å3": {"Pu": 20.9, "Pt": 25.4}}, "ground_state": {"method": "r²SCAN", "program": "our DFT code", "energy_above_hull_meV_per_atom": 0, "magnetic_order": "antiferromagnetic", "kind_of_order_is_decided_in_this_method": false}, "notes_on_the_results": {"notes": ["The remaining notes are on the crystal's structure and ground state.", "The magnetic order is undecided, since the lowest states are too close to rank with confidence.", "Spin–orbit coupling takes the ground state's density of states at the Fermi level from 0.85 to 1.10 per eV per atom. So large a change may come from a sharp peak, and is then unreliable."]}, "run_times": {"this_property": ["Our DFT code, r²SCAN single point with Bader charges (8 atoms, 1,080 k-points, spin-polarised): 66 s on 16 vCPUs (AMD EPYC)."]}}